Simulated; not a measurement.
{"material": "amorphous Al₀.₅Ta₀.₅O₁.₇₁N₀.₁₉ on monolayer MoSe₂", "family": "amorphous insulators on monolayer channels", "design": {"channel": "MoSe2", "host": "Ta", "guest": "Al", "share": 0.5, "nitrogen": 0.1}, "what": "one cell of amorphous Al₀.₅Ta₀.₅O₁.₇₁N₀.₁₉", "formula": "Al19Ta19N8O64", "method": "Quenched from the melt with the learned potential PET-MAD, which also gave the vibrations, and relaxed with its cell in r²SCAN (our DFT code). The gap with vibrations is from one snapshot, so its difference from the gap at rest is noisy. A gap is at Γ. It passes over one filled level for every 20 anions, and up to as many empty ones that are spread over fewer than ten atoms. The optical permittivity is from r²SCAN in VASP.", "check_against_measurements": {"summary": "This method failed its check, against 20 barriers for holes by photoemission on MoS₂ and WS₂ of one or more layers. A change of insulator was 1.31 eV off (root mean square), where 0.5 was allowed and predicting no change gives 1.28. The values were 1.0 eV off, and the worst, one each of TiO₂ and ZnO, 2.5 eV. Three changes of channel on silica were 0.95 eV off, against 0.57. Six conduction edges by internal photoemission were from 0.4 eV too low to 1.4 eV too high. These figures are from before hydrogen was tethered to the anions in the melt. The channel's gap, which the barrier for electrons subtracts, is unchecked, as are the density, the permittivity and the bonds.", "properties": {}}, "caveats": ["By our own rule, a cell is partly crystallised if its cations' strongest Bragg peak is over half a perfect crystal's. Glassy ones have 0.15 to 0.4 of it, and some lie between.", "The hybrid's gaps of these glasses can miss those of real films by about 2 eV either way. Silica's is 9.9 eV against a measured 8.9 (Afanas'ev and Stesmans, 2000)."], "quench_ps": 14.1, "partly_crystallised": false, "density_g_cm3": 5.917, "optical_permittivity_zz": 3.843, "gap_ev": {"r2scan": 3.531, "hse06": 4.431, "dielectric_dependent_pbe0": 5.274, "dielectric_dependent_pbe0_with_vibrations": 4.633}, "cations": {"Al": {"anions_around": 4.579, "median_bond_angstrom": 1.827}, "Ta": {"anions_around": 5.368, "median_bond_angstrom": 1.961}}, "largest_force_left_ev_angstrom": 0.047, "structure_from_learned_potential": {"lattice_angstrom": [[11.274, 0.0, 0.0], [0.0, 11.274, 0.0], [0.0, 0.0, 11.274]], "sites_fractional": [["Ta", 0.055, 0.4702, 0.9583], ["O", 0.4518, 0.8634, 0.1471], ["O", 0.8264, 0.2425, 0.6624], ["Ta", 0.7357, 0.7132, 0.0221], ["Al", 0.3795, 0.5792, 0.3371], ["Ta", 0.1398, 0.0715, 0.7167], ["O", 0.9917, 0.5709, 0.8479], ["Ta", 0.238, 0.6324, 0.6021], ["Al", 0.4409, 0.6908, 0.152], ["O", 0.8818, 0.6554, 0.066], ["Al", 0.5919, 0.4594, 0.5034], ["O", 0.9269, 0.7814, 0.7351], ["O", 0.0294, 0.6984, 0.2547], ["Al", 0.1511, 0.6758, 0.1558], ["Al", 0.8111, 0.629, 0.4386], ["Al", 0.4776, 0.8734, 0.304], ["O", 0.6052, 0.6809, 0.126], ["O", 0.0807, 0.6557, 0.6148], ["Al", 0.605, 0.5604, 0.7813], ["O", 0.4694, 0.5042, 0.8317], ["O", 0.747, 0.8678, 0.1136], ["O", 0.0717, 0.2171, 0.6581], ["N", 0.545, 0.2126, 0.6891], ["Ta", 0.267, 0.1838, 0.9949], ["O", 0.2701, 0.4699, 0.6421], ["O", 0.2518, 0.5752, 0.4399], ["Al", 0.7566, 0.8422, 0.2734], ["O", 0.1103, 0.9358, 0.825], ["O", 0.7526, 0.4923, 0.1616], ["O", 0.6649, 0.3216, 0.5088], ["O", 0.6728, 0.2831, 0.064], ["O", 0.8871, 0.2515, 0.4362], ["N", 0.2757, 0.0351, 0.622], ["O", 0.6311, 0.4749, 0.6552], ["Ta", 0.4578, 0.1255, 0.5918], ["Ta", 0.3728, 0.3034, 0.2037], ["O", 0.4287, 0.1413, 0.9645], ["O", 0.6986, 0.3542, 0.8337], ["O", 0.5224, 0.2631, 0.2528], ["O", 0.568, 0.1044, 0.4602], ["Al", 0.674, 0.3155, 0.6798], ["O", 0.2149, 0.4947, 0.9109], ["O", 0.7708, 0.061, 0.5251], ["N", 0.2923, 0.1527, 0.1787], ["Ta", 0.6353, 0.8667, 0.7534], ["Ta", 0.2663, 0.9159, 0.4955], ["O", 0.8952, 0.9211, 0.2608], ["O", 0.9434, 0.1157, 0.8471], ["O", 0.0697, 0.5342, 0.1152], ["O", 0.8305, 0.637, 0.5958], ["Al", 0.8409, 0.0849, 0.667], ["O", 0.3409, 0.337, 0.0446], ["O", 0.5811, 0.7112, 0.7435], ["Al", 0.0046, 0.8337, 0.3381], ["O", 0.4656, 0.7187, 0.3227], ["O", 0.7761, 0.6852, 0.2811], ["Ta", 0.7426, 0.4026, 0.9804], ["O", 0.3221, 0.7681, 0.5421], ["O", 0.5847, 0.0546, 0.1199], ["N", 0.3532, 0.969, 0.3604], ["O", 0.4061, 0.682, 0.9991], ["N", 0.8884, 0.1272, 0.1127], ["O", 0.7351, 0.7981, 0.8848], ["Al", 0.8592, 0.7943, 0.5956], ["N", 0.1352, 0.9089, 0.1734], ["O", 0.2271, 0.1561, 0.8298], ["O", 0.159, 0.7364, 0.0089], ["O", 0.2849, 0.3922, 0.312], ["O", 0.537, 0.9256, 0.884], ["Al", 0.6353, 0.1874, 0.1784], ["Ta", 0.9738, 0.3189, 0.5737], ["Ta", 0.9776, 0.1965, 0.9816], ["Ta", 0.9141, 0.5482, 0.2133], ["O", 0.1125, 0.3603, 0.4812], ["O", 0.9482, 0.3658, 0.2154], ["Al", 0.6458, 0.964, 0.5058], ["Ta", 0.4703, 0.9867, 0.0204], ["O", 0.2964, 0.6892, 0.7561], ["Al", 0.9382, 0.9226, 0.8108], ["O", 0.8954, 0.7848, 0.4441], ["Al", 0.8777, 0.9616, 0.1064], ["O", 0.7131, 0.8452, 0.59], ["O", 0.4851, 0.5229, 0.2235], ["O", 0.7786, 0.9778, 0.7684], ["Al", 0.9526, 0.6123, 0.6993], ["O", 0.6688, 0.5546, 0.4083], ["O", 0.9121, 0.5274, 0.3749], ["Al", 0.6371, 0.5742, 0.2496], ["O", 0.6316, 0.897, 0.3562], ["N", 0.1206, 0.9239, 0.415], ["O", 0.978, 0.0032, 0.6603], ["O", 0.1221, 0.3036, 0.978], ["O", 0.5374, 0.9611, 0.6341], ["O", 0.0681, 0.1421, 0.294], ["O", 0.4433, 0.4774, 0.4603], ["Ta", 0.2789, 0.3922, 0.4888], ["O", 0.9524, 0.4551, 0.6541], ["O", 0.3522, 0.248, 0.518], ["O", 0.7441, 0.1774, 0.2914], ["Ta", 0.3441, 0.5931, 0.8803], ["Ta", 0.1961, 0.0265, 0.2708], ["Al", 0.7146, 0.1899, 0.4473], ["O", 0.2916, 0.6447, 0.2078], ["O", 0.9552, 0.9083, 0.9794], ["O", 0.6927, 0.5672, 0.9207], ["Ta", 0.1401, 0.9008, 0.9994], ["O", 0.1134, 0.0937, 0.024], ["N", 0.9089, 0.3661, 0.97], ["O", 0.2969, 0.9659, 0.9884], ["Ta", 0.9207, 0.2151, 0.2674]]}, "structure_after_r2scan": {"lattice_angstrom": [[11.078, -0.115, -0.21], [-0.115, 11.333, 0.037], [-0.21, 0.037, 11.376]], "sites_fractional": [["Ta", 0.0505, 0.4732, 0.9576], ["O", 0.458, 0.8696, 0.1495], ["O", 0.827, 0.2495, 0.6635], ["Ta", 0.7303, 0.707, 0.0288], ["Al", 0.3806, 0.5791, 0.3332], ["Ta", 0.1512, 0.0684, 0.7203], ["O", 0.9853, 0.5694, 0.8428], ["Ta", 0.235, 0.6323, 0.5854], ["Al", 0.435, 0.711, 0.1391], ["O", 0.8816, 0.6501, 0.0671], ["Al", 0.5929, 0.458, 0.5053], ["O", 0.9274, 0.7764, 0.7284], ["O", 0.0349, 0.7013, 0.2555], ["Al", 0.1484, 0.6692, 0.1559], ["Al", 0.8107, 0.6255, 0.4308], ["Al", 0.4834, 0.8726, 0.3055], ["O", 0.5896, 0.6613, 0.1193], ["O", 0.0768, 0.6625, 0.5995], ["Al", 0.6005, 0.5587, 0.7813], ["O", 0.4628, 0.5061, 0.8336], ["O", 0.7439, 0.8579, 0.1187], ["O", 0.0798, 0.2148, 0.6639], ["N", 0.547, 0.2047, 0.6934], ["Ta", 0.2711, 0.2002, 0.9991], ["O", 0.2672, 0.4736, 0.6317], ["O", 0.2466, 0.5729, 0.4248], ["Al", 0.7632, 0.8386, 0.2831], ["O", 0.1125, 0.9343, 0.8298], ["O", 0.7486, 0.4891, 0.1641], ["O", 0.6609, 0.3199, 0.5108], ["O", 0.6584, 0.2868, 0.0716], ["O", 0.8862, 0.2509, 0.441], ["N", 0.2829, 0.031, 0.6227], ["O", 0.6292, 0.4719, 0.659], ["Ta", 0.4595, 0.1234, 0.5881], ["Ta", 0.3919, 0.3301, 0.2041], ["O", 0.4315, 0.1439, 0.9731], ["O", 0.6981, 0.344, 0.8361], ["O", 0.5196, 0.243, 0.2576], ["O", 0.5721, 0.1029, 0.4622], ["Al", 0.6731, 0.3135, 0.6811], ["O", 0.2148, 0.5131, 0.9223], ["O", 0.7741, 0.0638, 0.5426], ["N", 0.2875, 0.1679, 0.1727], ["Ta", 0.6322, 0.8636, 0.7527], ["Ta", 0.2752, 0.9136, 0.4942], ["O", 0.8999, 0.9217, 0.258], ["O", 0.9087, 0.1385, 0.8486], ["O", 0.0695, 0.5307, 0.118], ["O", 0.8309, 0.6329, 0.586], ["Al", 0.8419, 0.0923, 0.6906], ["O", 0.3488, 0.3499, 0.0431], ["O", 0.5749, 0.7073, 0.742], ["Al", 0.0088, 0.8342, 0.3368], ["O", 0.4752, 0.7124, 0.3105], ["O", 0.7683, 0.6807, 0.2753], ["Ta", 0.7333, 0.3988, 0.9816], ["O", 0.3327, 0.7628, 0.5297], ["O", 0.6007, 0.0495, 0.1132], ["N", 0.3614, 0.9703, 0.3601], ["O", 0.4005, 0.7048, 0.9857], ["N", 0.8903, 0.1289, 0.1172], ["O", 0.729, 0.7886, 0.8911], ["Al", 0.855, 0.7895, 0.5888], ["N", 0.1351, 0.933, 0.1754], ["O", 0.2392, 0.1526, 0.8328], ["O", 0.1458, 0.746, 0.0213], ["O", 0.2802, 0.383, 0.3093], ["O", 0.5368, 0.9306, 0.8763], ["Al", 0.6369, 0.1815, 0.1812], ["Ta", 0.9779, 0.3151, 0.5792], ["Ta", 0.9714, 0.2001, 0.9825], ["Ta", 0.9138, 0.5412, 0.2126], ["O", 0.1094, 0.354, 0.477], ["O", 0.9488, 0.3635, 0.2235], ["Al", 0.6489, 0.9651, 0.5107], ["Ta", 0.4756, 0.9893, 0.0137], ["O", 0.2895, 0.6906, 0.7415], ["Al", 0.9405, 0.911, 0.8096], ["O", 0.8833, 0.7888, 0.4345], ["Al", 0.8723, 0.9627, 0.1054], ["O", 0.7096, 0.8411, 0.5922], ["O", 0.4828, 0.489, 0.2348], ["O", 0.7787, 0.9674, 0.7742], ["Al", 0.9563, 0.6106, 0.6918], ["O", 0.668, 0.5476, 0.4053], ["O", 0.9171, 0.5313, 0.3732], ["Al", 0.6324, 0.5683, 0.2481], ["O", 0.6381, 0.8971, 0.3606], ["N", 0.1246, 0.9183, 0.4209], ["O", 0.9776, 0.0093, 0.6789], ["O", 0.1189, 0.3117, 0.9626], ["O", 0.5352, 0.9568, 0.6301], ["O", 0.074, 0.1444, 0.3122], ["O", 0.4418, 0.4824, 0.4613], ["Ta", 0.2771, 0.3893, 0.4833], ["O", 0.9666, 0.456, 0.6497], ["O", 0.3545, 0.2492, 0.5167], ["O", 0.7465, 0.1704, 0.2976], ["Ta", 0.3423, 0.6049, 0.8715], ["Ta", 0.2082, 0.0436, 0.2722], ["Al", 0.7208, 0.1898, 0.4547], ["O", 0.2981, 0.6401, 0.1962], ["O", 0.9487, 0.9158, 0.9777], ["O", 0.6876, 0.56, 0.922], ["Ta", 0.139, 0.9093, 0.0054], ["O", 0.1134, 0.1022, 0.0086], ["N", 0.9043, 0.3704, 0.9851], ["O", 0.3024, 0.9548, 0.9909], ["Ta", 0.9242, 0.212, 0.274]]}, "run_times": ["r²SCAN and HSE06 on the channel in our DFT code, 2 runs (3 to 12 atoms): 10 to 58 s each on 16 vCPUs (AMD EPYC).", "melt, quench and vibrations of the glass with PET-MAD, 6 runs (110 atoms): 1,590 to 1,681 s each on 4 vCPUs (AMD EPYC).", "r²SCAN relaxation of the glass in our DFT code, 6 runs (110 atoms): 153 to 321 s each on 16 vCPUs (AMD EPYC, Intel Xeon).", "levels of the glass in our DFT code, once with HSE06 and twice with dielectric-dependent PBE0, 6 runs (110 atoms): 190 to 351 s each on 16 vCPUs (AMD EPYC).", "melt and quench of the film with PET-MAD, 16 runs (140 atoms): 858 to 1,289 s each on 4 vCPUs (Intel Xeon).", "relaxation of the sheet on the film with PET-MAD and D3, 16 runs (176 atoms): 309 to 745 s each on 4 vCPUs (AMD EPYC, Intel Xeon).", "r²SCAN+rVV10 relaxation of the stack in our DFT code, 16 runs (176 atoms): 89 to 219 s each on 16 vCPUs (AMD EPYC, Intel Xeon)."]}